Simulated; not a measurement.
{"formula": "Sc3In2Ga", "space_group": "P4/mmm", "property": "orbital make-up of the electronic states", "method": {"name": "r²SCAN, with Löwdin's projections of the states", "program": "our DFT code", "known_error": "In our tests on 61 crystals, our DFT code and VASP agreed within 0.05 eV on a centre and 1 point on a share nine times in ten, but another choice of orbitals often changes a share by 10 to 60% of itself, and typically moves a centre by 0.1 eV, or by 0.3 for an early metal's d and 0.7 for a metal's p."}, "notes": ["Our DFT code projects the states on free atoms' orbitals, made orthogonal by Löwdin's method, and our own script averages over energy, so counts and shares are approximate.", "A shell's centre is the mean energy of the middle 80% of its filled states, over all its element's atoms, and its marks are the means around their 10% and 90% points. Its count includes its share of the bonds, so a formally empty shell has one too.", "Energies are from the Fermi level, and states are counted down to −17 eV. A shell may have gaps between its marks, so its centre is a mean and needn't be a level. Weight in a distant band can pull a mark far out, and the centre too.", "Densities of states are of both spins, and are converged to about 5%, except beside narrow peaks and in dips. Those at the Fermi level are averaged over about 0.1 eV, so beside a steep edge they take in its tail.", "The rest of the states lies in shells that aren't named, such as most elements' outer s, or in no orbital, as between the atoms. Most metals' empty p shells aren't projected on, so their neighbours' counts and shares take in part of that weight.", "The d shell of Sc is wide enough to take in part of the neighbours' states, so its weight in the filled states and at the Fermi level can be too high.", "These states are calculated without spin–orbit coupling, which would split In 5p.", "The remaining notes are on the crystal's structure and ground state.", "r²SCAN can give a metal moments that are too large, or that the real one lacks, and can choose the wrong order."], "caution": "The crystal's structure or ground state is in some doubt; see the notes after the results.", "values": {"filled_shells": {"Sc 3d": {"electrons_per_atom": 1.9, "centre_eV": -1.57, "lower_mark_eV": -5.0, "upper_mark_eV": -0.3}, "In 5s": {"electrons_per_atom": 1.1, "centre_eV": -5.94, "lower_mark_eV": -8.1, "upper_mark_eV": -2.7}, "In 5p": {"electrons_per_atom": 2.4, "centre_eV": -2.6, "lower_mark_eV": -6.4, "upper_mark_eV": -0.7}, "Ga 4s": {"electrons_per_atom": 1.2, "centre_eV": -6.6, "lower_mark_eV": -8.5, "upper_mark_eV": -3.5}, "Ga 4p": {"electrons_per_atom": 2.5, "centre_eV": -2.51, "lower_mark_eV": -6.2, "upper_mark_eV": -0.8}}, "states_at_the_fermi_level_per_eV_per_atom": 0.56, "mean_states_per_eV_per_atom_in_ranges_from_the_fermi_level": {"−1.5 to 0 eV": 0.6, "−0.3 to 0 eV": 0.49, "0 to 0.3 eV": 0.61, "0 to 1.5 eV": 0.73}, "shares_at_the_fermi_level_percent": {"Sc 3d": 74, "In 5p": 12, "Ga 4p": 6, "In 5s": 1, "Ga 4s": 1, "the rest": 6}, "states_at_the_fermi_level_per_eV_per_atom_of_its_element": {"Sc 3d": 0.83, "In 5s": 0.022, "In 5p": 0.21, "Ga 4s": 0.031, "Ga 4p": 0.19}}, "structure": {"cell": {"a": 3.157, "c": 12.664}, "sites": [["Sc", "1a", 0, 0, 0], ["Sc", "2g", 0, 0, 0.3504], ["In", "2h", 0.5, 0.5, 0.1738], ["Ga", "1d", 0.5, 0.5, 0.5]], "relaxed_in": "r²SCAN", "starting_structure": "a calculated one from the Alexandria database"}, "ground_state": {"method": "r²SCAN", "program": "our DFT code", "energy_above_hull_meV_per_atom": 19, "magnetic_order": "antiferromagnetic", "kind_of_order_is_decided_in_this_method": false}, "notes_on_the_results": {"notes": ["Within 1.5 eV of the Fermi level the density of states, per eV and atom and averaged over about 0.1 eV, is highest (1.02) at +0.90 eV. Within 1.5 eV of the Fermi level it is lowest (0.45) at −0.25 eV.", "The remaining notes are on the crystal's structure and ground state.", "The magnetic order is undecided, since the lowest states are too close to rank with confidence."]}, "run_times": {"this_property": ["Our DFT code, r²SCAN single point with density of states (12 atoms, 363 k-points, 1,323-point k-mesh for the density of states, spin-polarised): 61 s on 16 vCPUs (AMD EPYC)."]}}